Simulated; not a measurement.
{"series": "Ions by the loss of vtms from Cu(vtms)X, in the gas", "what_changes": "the ligand X", "about": "These values are gathered from the members' own records, and the series may have further members that aren't given here. A pair of members is compared in the methods that have both. The methods disagree on it if two put it in opposite orders, each by more than any stated margin, and it's otherwise too close to tell if one is within that margin. Signs are counted likewise. A percentage is null where the mean size is within the margin. Agreement between methods doesn't show that they're right.", "quantities": [{"quantity": "the threshold at 0 K of dissociative ionisation, in eV", "methods_and_checks": ["A threshold is the least energy that an electron has to bring for the parts at rest, with no barrier or resonance calculated, and a negative one means that the step gives out energy. Single points in PySCF, in a triple-zeta basis with diffuse functions (quadruple zeta for CCSD(T)), on ωB97X-D3(BJ) structures, with a shared spin–orbit shift and, unless the value is vertical, zero-point energy. A member may never have been made. Each ion has the lowest form that any start reached. Other isomers weren't searched for, and may lie lower. The check that follows covers only the members that are marked as within it. On 16 measured thresholds of dissociative ionisation (of halomethanes, three hydrides and three carbonyls), ωB97M-V is off by a mean of 0.25 eV (2.1%), which passes the limit of 3% that was set beforehand, as do its trends."], "members": [{"member": "e⁻ + CuH(vtms) → CuH⁺ + SiMe3(vinyl) + 2 e⁻ (X = H)", "ωB97M-V": 10.56, "PBE0-D3(BJ)": 10.63, "r²SCAN-D4": 10.99, "B2GP-PLYP-D3(BJ)": 11.36, "CCSD(T)": 10.89}, {"member": "e⁻ + CuF(vtms) → CuF⁺ + SiMe3(vinyl) + 2 e⁻ (X = F)", "ωB97M-V": 12.26, "PBE0-D3(BJ)": 12.33, "r²SCAN-D4": 12.71, "B2GP-PLYP-D3(BJ)": 13.1}, {"member": "e⁻ + CuCl(vtms) → CuCl⁺ + SiMe3(vinyl) + 2 e⁻ (X = Cl)", "ωB97M-V": 11.78, "PBE0-D3(BJ)": 11.83, "r²SCAN-D4": 12.05, "B2GP-PLYP-D3(BJ)": 12.08}, {"member": "e⁻ + Cu(hfac)(vtms) → Cu(hfac)⁺ + SiMe3(vinyl) + 2 e⁻ (X = hfac, hexafluoroacetylacetonato)", "note": "The double hybrid lies 0.92 eV outside the other functionals' range for this value. Either side may be wrong, as where one determinant describes a species badly.", "ωB97M-V": 10.66, "PBE0-D3(BJ)": 10.54, "r²SCAN-D4": 10.64, "B2GP-PLYP-D3(BJ)": 11.58}], "agreement": {"margin": 0.05, "all methods": {"on_each_member's_sign": {"agree": 4, "disagree": 0}, "on_each_pair's_order": {"agree": 5, "disagree": 1}}, "PBE0-D3(BJ) against ωB97M-V": {"on_each_member's_sign": {"agree": 4, "disagree": 0}, "on_each_pair's_order": {"agree": 5, "disagree": 1}, "mean_difference": 0.0175, "mean_absolute_difference_as_percent_of_the_mean_size": 0.7, "mean_absolute_difference_in_changes_between_members_as_percent_of_their_mean_size": 9.5}, "r²SCAN-D4 against ωB97M-V": {"on_each_member's_sign": {"agree": 4, "disagree": 0}, "on_each_pair's_order": {"agree": 5, "disagree": 1}, "mean_difference": 0.283, "mean_absolute_difference_as_percent_of_the_mean_size": 2.6, "mean_absolute_difference_in_changes_between_members_as_percent_of_their_mean_size": 25.2}, "B2GP-PLYP-D3(BJ) against ωB97M-V": {"on_each_member's_sign": {"agree": 4, "disagree": 0}, "on_each_pair's_order": {"agree": 6, "disagree": 0}, "mean_difference": 0.715, "mean_absolute_difference_as_percent_of_the_mean_size": 6.3, "mean_absolute_difference_in_changes_between_members_as_percent_of_their_mean_size": 30.5}}}, {"quantity": "the threshold at 0 K of dissociative attachment, with the electron on what remains, in eV", "methods_and_checks": ["A threshold is the least energy that an electron has to bring for the parts at rest, with no barrier or resonance calculated, and a negative one means that the step gives out energy. Single points in PySCF, in a triple-zeta basis with diffuse functions (quadruple zeta for CCSD(T)), on ωB97X-D3(BJ) structures, with a shared spin–orbit shift and, unless the value is vertical, zero-point energy. A member may never have been made. Each ion has the lowest form that any start reached. Other isomers weren't searched for, and may lie lower. Thresholds of attachment aren't checked against measurements."], "members": [{"member": "e⁻ + CuH(vtms) → CuH⁻ + SiMe3(vinyl) (X = H)", "ωB97M-V": 0.86, "PBE0-D3(BJ)": 0.8, "r²SCAN-D4": 0.96, "B2GP-PLYP-D3(BJ)": 1.01, "CCSD(T)": 1.0}, {"member": "e⁻ + CuF(vtms) → CuF⁻ + SiMe3(vinyl) (X = F)", "ωB97M-V": 0.7, "PBE0-D3(BJ)": 0.73, "r²SCAN-D4": 0.92, "B2GP-PLYP-D3(BJ)": 0.89}, {"member": "e⁻ + CuCl(vtms) → CuCl⁻ + SiMe3(vinyl) (X = Cl)", "ωB97M-V": 0.46, "PBE0-D3(BJ)": 0.49, "r²SCAN-D4": 0.66, "B2GP-PLYP-D3(BJ)": 0.63}, {"member": "e⁻ + Cu(hfac)(vtms) → Cu(hfac)⁻ + SiMe3(vinyl) (X = hfac, hexafluoroacetylacetonato)", "ωB97M-V": 0.26, "PBE0-D3(BJ)": 0.34, "r²SCAN-D4": 0.53, "B2GP-PLYP-D3(BJ)": 0.52}], "agreement": {"margin": 0.05, "all methods": {"on_each_member's_sign": {"agree": 4, "disagree": 0}, "on_each_pair's_order": {"agree": 5, "disagree": 0, "too_close_to_tell": 1}}, "PBE0-D3(BJ) against ωB97M-V": {"on_each_member's_sign": {"agree": 4, "disagree": 0}, "on_each_pair's_order": {"agree": 6, "disagree": 0}, "mean_difference": 0.02, "mean_absolute_difference_as_percent_of_the_mean_size": 8.8, "mean_absolute_difference_in_changes_between_members_as_percent_of_their_mean_size": 20.6}, "r²SCAN-D4 against ωB97M-V": {"on_each_member's_sign": {"agree": 4, "disagree": 0}, "on_each_pair's_order": {"agree": 5, "disagree": 0, "too_close_to_tell": 1}, "mean_difference": 0.198, "mean_absolute_difference_as_percent_of_the_mean_size": 34.6, "mean_absolute_difference_in_changes_between_members_as_percent_of_their_mean_size": 26.0}, "B2GP-PLYP-D3(BJ) against ωB97M-V": {"on_each_member's_sign": {"agree": 4, "disagree": 0}, "on_each_pair's_order": {"agree": 6, "disagree": 0}, "mean_difference": 0.193, "mean_absolute_difference_as_percent_of_the_mean_size": 33.8, "mean_absolute_difference_in_changes_between_members_as_percent_of_their_mean_size": 17.2}}}]}